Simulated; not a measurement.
{"series": "A molecule breaks one of its bonds on a bare surface (the etchant: SF₄)", "what_changes": "the surface and its site", "about": "These values are gathered from the members' own records, and the series may have further members that aren't given here. A pair of members is compared in the methods that have both. The methods disagree on it if two put it in opposite orders, each by more than any stated margin, and it's otherwise too close to tell if one is within that margin. Signs are counted likewise. A percentage is null where the mean size is within the margin. Agreement between methods doesn't show that they're right.", "quantities": [{"quantity": "the barrier from the lowest earlier minimum on the surface to the saddle, in eV", "methods_and_checks": ["Plane-wave PAW DFT on slabs in the DFT code, with no zero-point terms. A learned potential proposed the structures, r²SCAN+rVV10 converged them, and any other method is a single point on those. This sort of step hasn't been checked against measurements. Where 17 saddles from the same search were set against experiments, mostly for small molecules on silicon and metals, r²SCAN+rVV10's energy from the gas was off by 0.38 eV on average (70% of their mean size), and too low in 16. RPBE has no dispersion term, so can put a state that dispersion binds, as it does a large adsorbed molecule, far too high. The methods' agreement is therefore also counted without it."], "members": [{"member": "bare 4H-SiC(11-20)", "note": "A path with no barrier was found."}, {"member": "bare GaP(110)", "note": "A path with no barrier was found."}, {"member": "bare InAs(110)", "note": "Its own record lists a doubt. Its saddle is very loose, or another motion's.", "r²SCAN+rVV10": 0.09, "HSE06-D3(BJ)": 0.19, "rev-vdW-DF2": 0.07, "RPBE": 0.24, "ωB97M-V": 0.19}, {"member": "bare InP(110)", "note": "Its own record lists a doubt. Its saddle is very loose, or another motion's.", "r²SCAN+rVV10": 0.09, "HSE06-D3(BJ)": 0.19, "rev-vdW-DF2": 0.07, "RPBE": 0.25, "ωB97M-V": 0.16}, {"member": "bare NiO(100)", "note": "Its own record lists a doubt. Its path starts from an adduct with the surface, whose forming wasn't followed.", "r²SCAN+rVV10": 0.55, "HSE06-D3(BJ)": 0.62, "rev-vdW-DF2": 0.39, "RPBE": 0.39, "ωB97M-V": 0.62}, {"member": "bare Si(111), with adatoms and rest atoms (2×2)", "note": "Its own record lists a doubt.", "r²SCAN+rVV10": 0.17, "HSE06-D3(BJ)": 0.21, "rev-vdW-DF2": 0.1, "RPBE": 0.24}, {"member": "bare amorphous HfO₂", "note": "A path with no barrier was found."}, {"member": "bare anatase TiO₂(001)", "note": "A path with no barrier was found."}, {"member": "bare monoclinic HfO₂(-111)", "note": "A path with no barrier was found."}, {"member": "bare monoclinic HfO₂(001)", "note": "A path with no barrier was found."}, {"member": "bare monoclinic WO₃(001)", "note": "Its own record lists a doubt.", "r²SCAN+rVV10": 1.31, "HSE06-D3(BJ)": 1.6, "rev-vdW-DF2": 1.21, "RPBE": 1.36, "ωB97M-V": 1.56}, {"member": "bare monoclinic ZrO₂(001)", "note": "A path with no barrier was found."}, {"member": "bare rutile TiO₂(110)", "note": "A path with no barrier was found."}, {"member": "bare tetragonal SrTiO₃(001), SrO-ended", "note": "Its own record lists a doubt. Its path starts from an adduct with the surface, whose forming wasn't followed.", "r²SCAN+rVV10": 0.02, "HSE06-D3(BJ)": 0.05, "rev-vdW-DF2": 0.02, "RPBE": 0.0, "ωB97M-V": 0.04}, {"member": "bare tetragonal SrTiO₃(001), TiO₂-ended", "note": "A path with no barrier was found."}, {"member": "bare zinc-blende ZnS(110)", "r²SCAN+rVV10": 1.23, "HSE06-D3(BJ)": 1.48, "rev-vdW-DF2": 1.15, "RPBE": 1.31, "ωB97M-V": 1.58}], "agreement": {"margin": 0.03, "all methods but RPBE": {"on_each_member's_sign": {"agree": 6, "disagree": 0, "too_close_to_tell": 1}, "on_each_pair's_order": {"agree": 17, "disagree": 0, "too_close_to_tell": 4}}, "all methods": {"on_each_member's_sign": {"agree": 6, "disagree": 0, "too_close_to_tell": 1}, "on_each_pair's_order": {"agree": 17, "disagree": 0, "too_close_to_tell": 4}}, "HSE06-D3(BJ) against r²SCAN+rVV10": {"on_each_member's_sign": {"agree": 6, "disagree": 0, "too_close_to_tell": 1}, "on_each_pair's_order": {"agree": 18, "disagree": 0, "too_close_to_tell": 3}, "mean_difference": 0.126, "mean_absolute_difference_as_percent_of_the_mean_size": 25.4, "mean_absolute_difference_in_changes_between_members_as_percent_of_their_mean_size": 18.6}, "rev-vdW-DF2 against r²SCAN+rVV10": {"on_each_member's_sign": {"agree": 6, "disagree": 0, "too_close_to_tell": 1}, "on_each_pair's_order": {"agree": 18, "disagree": 0, "too_close_to_tell": 3}, "mean_difference": -0.0643, "mean_absolute_difference_as_percent_of_the_mean_size": 13.0, "mean_absolute_difference_in_changes_between_members_as_percent_of_their_mean_size": 10.6}, "ωB97M-V against r²SCAN+rVV10": {"on_each_member's_sign": {"agree": 5, "disagree": 0, "too_close_to_tell": 1}, "on_each_pair's_order": {"agree": 13, "disagree": 0, "too_close_to_tell": 2}, "mean_difference": 0.143, "mean_absolute_difference_as_percent_of_the_mean_size": 26.1, "mean_absolute_difference_in_changes_between_members_as_percent_of_their_mean_size": 21.5}, "RPBE against r²SCAN+rVV10": {"on_each_member's_sign": {"agree": 6, "disagree": 0, "too_close_to_tell": 1}, "on_each_pair's_order": {"agree": 18, "disagree": 0, "too_close_to_tell": 3}, "mean_difference": 0.0471, "mean_absolute_difference_as_percent_of_the_mean_size": 19.9, "mean_absolute_difference_in_changes_between_members_as_percent_of_their_mean_size": 20.1}}}, {"quantity": "the largest rise on the whole way from the reactants to the products, any desorption included, in eV", "methods_and_checks": ["Plane-wave PAW DFT on slabs in the DFT code, with no zero-point terms. A learned potential proposed the structures, r²SCAN+rVV10 converged them, and any other method is a single point on those. This sort of step hasn't been checked against measurements. Where 17 saddles from the same search were set against experiments, mostly for small molecules on silicon and metals, r²SCAN+rVV10's energy from the gas was off by 0.38 eV on average (70% of their mean size), and too low in 16. RPBE has no dispersion term, so can put a state that dispersion binds, as it does a large adsorbed molecule, far too high. The methods' agreement is therefore also counted without it."], "members": [{"member": "bare 4H-SiC(11-20)", "note": "No saddle was found.", "r²SCAN+rVV10": 0.0}, {"member": "bare GaP(110)", "note": "No saddle was found. Its own record lists a doubt.", "r²SCAN+rVV10": 0.0}, {"member": "bare InAs(110)", "note": "Its own record lists a doubt. Its saddle is very loose, or another motion's.", "r²SCAN+rVV10": 0.09, "HSE06-D3(BJ)": 0.19, "rev-vdW-DF2": 0.07, "RPBE": 0.24, "ωB97M-V": 0.19}, {"member": "bare InP(110)", "note": "Its own record lists a doubt. Its saddle is very loose, or another motion's.", "r²SCAN+rVV10": 0.09, "HSE06-D3(BJ)": 0.19, "rev-vdW-DF2": 0.07, "RPBE": 0.25, "ωB97M-V": 0.16}, {"member": "bare NiO(100)", "note": "Its own record lists a doubt. Its path starts from an adduct with the surface, whose forming wasn't followed.", "r²SCAN+rVV10": 0.55, "HSE06-D3(BJ)": 0.62, "rev-vdW-DF2": 0.39, "RPBE": 0.57, "ωB97M-V": 0.62}, {"member": "bare Si(111), with adatoms and rest atoms (2×2)", "note": "Its own record lists a doubt.", "r²SCAN+rVV10": 0.17, "HSE06-D3(BJ)": 0.21, "rev-vdW-DF2": 0.1, "RPBE": 0.24}, {"member": "bare amorphous HfO₂", "note": "No saddle was found. Its own record lists a doubt.", "r²SCAN+rVV10": 0.0}, {"member": "bare anatase TiO₂(001)", "note": "No saddle was found. Its own record lists a doubt.", "r²SCAN+rVV10": 0.0}, {"member": "bare monoclinic HfO₂(-111)", "note": "No saddle was found.", "r²SCAN+rVV10": 0.0}, {"member": "bare monoclinic HfO₂(001)", "note": "No saddle was found. Its own record lists a doubt.", "r²SCAN+rVV10": 0.0}, {"member": "bare monoclinic WO₃(001)", "note": "Its own record lists a doubt.", "r²SCAN+rVV10": 1.31, "HSE06-D3(BJ)": 1.6, "rev-vdW-DF2": 1.21, "RPBE": 1.52, "ωB97M-V": 1.56}, {"member": "bare monoclinic ZrO₂(001)", "note": "No saddle was found. Its own record lists a doubt.", "r²SCAN+rVV10": 0.0}, {"member": "bare rutile TiO₂(110)", "note": "A path with no barrier was found. The rise from the adsorbed complex is unknown."}, {"member": "bare tetragonal SrTiO₃(001), SrO-ended", "note": "Its own record lists a doubt. Its path starts from an adduct with the surface, whose forming wasn't followed.", "r²SCAN+rVV10": 0.02, "HSE06-D3(BJ)": 0.05, "rev-vdW-DF2": 0.02, "RPBE": 0.0, "ωB97M-V": 0.04}, {"member": "bare tetragonal SrTiO₃(001), TiO₂-ended", "note": "No saddle was found. Its own record lists a doubt.", "r²SCAN+rVV10": 0.0}, {"member": "bare zinc-blende ZnS(110)", "r²SCAN+rVV10": 1.23, "HSE06-D3(BJ)": 1.48, "rev-vdW-DF2": 1.15, "RPBE": 1.37, "ωB97M-V": 1.58}], "agreement": {"margin": 0.03, "all methods but RPBE": {"on_each_member's_sign": {"agree": 6, "disagree": 0, "too_close_to_tell": 1}, "on_each_pair's_order": {"agree": 17, "disagree": 0, "too_close_to_tell": 4}}, "all methods": {"on_each_member's_sign": {"agree": 6, "disagree": 0, "too_close_to_tell": 1}, "on_each_pair's_order": {"agree": 17, "disagree": 0, "too_close_to_tell": 4}}, "HSE06-D3(BJ) against r²SCAN+rVV10": {"on_each_member's_sign": {"agree": 6, "disagree": 0, "too_close_to_tell": 1}, "on_each_pair's_order": {"agree": 18, "disagree": 0, "too_close_to_tell": 3}, "mean_difference": 0.126, "mean_absolute_difference_as_percent_of_the_mean_size": 25.4, "mean_absolute_difference_in_changes_between_members_as_percent_of_their_mean_size": 18.6}, "rev-vdW-DF2 against r²SCAN+rVV10": {"on_each_member's_sign": {"agree": 6, "disagree": 0, "too_close_to_tell": 1}, "on_each_pair's_order": {"agree": 18, "disagree": 0, "too_close_to_tell": 3}, "mean_difference": -0.0643, "mean_absolute_difference_as_percent_of_the_mean_size": 13.0, "mean_absolute_difference_in_changes_between_members_as_percent_of_their_mean_size": 10.6}, "ωB97M-V against r²SCAN+rVV10": {"on_each_member's_sign": {"agree": 5, "disagree": 0, "too_close_to_tell": 1}, "on_each_pair's_order": {"agree": 13, "disagree": 0, "too_close_to_tell": 2}, "mean_difference": 0.143, "mean_absolute_difference_as_percent_of_the_mean_size": 26.1, "mean_absolute_difference_in_changes_between_members_as_percent_of_their_mean_size": 21.5}, "RPBE against r²SCAN+rVV10": {"on_each_member's_sign": {"agree": 6, "disagree": 0, "too_close_to_tell": 1}, "on_each_pair's_order": {"agree": 18, "disagree": 0, "too_close_to_tell": 3}, "mean_difference": 0.104, "mean_absolute_difference_as_percent_of_the_mean_size": 22.3, "mean_absolute_difference_in_changes_between_members_as_percent_of_their_mean_size": 15.9}}}, {"quantity": "the saddle's energy from the gas, in eV", "methods_and_checks": ["Plane-wave PAW DFT on slabs in the DFT code, with no zero-point terms. A learned potential proposed the structures, r²SCAN+rVV10 converged them, and any other method is a single point on those. This sort of step hasn't been checked against measurements. Where 17 saddles from the same search were set against experiments, mostly for small molecules on silicon and metals, r²SCAN+rVV10's energy from the gas was off by 0.38 eV on average (70% of their mean size), and too low in 16. RPBE has no dispersion term, so can put a state that dispersion binds, as it does a large adsorbed molecule, far too high. The methods' agreement is therefore also counted without it."], "members": [{"member": "bare 4H-SiC(11-20)", "note": "A path with no barrier was found."}, {"member": "bare GaP(110)", "note": "A path with no barrier was found."}, {"member": "bare InAs(110)", "note": "Its own record lists a doubt. Its saddle is very loose, or another motion's.", "r²SCAN+rVV10": -0.68, "HSE06-D3(BJ)": -0.41, "rev-vdW-DF2": -0.58, "RPBE": 0.24, "ωB97M-V": -0.27}, {"member": "bare InP(110)", "note": "Its own record lists a doubt. Its saddle is very loose, or another motion's.", "r²SCAN+rVV10": -0.78, "HSE06-D3(BJ)": -0.52, "rev-vdW-DF2": -0.68, "RPBE": 0.16, "ωB97M-V": -0.41}, {"member": "bare NiO(100)", "note": "Its own record lists a doubt. Its path starts from an adduct with the surface, whose forming wasn't followed.", "r²SCAN+rVV10": -0.62, "HSE06-D3(BJ)": -0.21, "rev-vdW-DF2": -0.45, "RPBE": 0.57, "ωB97M-V": -0.25}, {"member": "bare Si(111), with adatoms and rest atoms (2×2)", "note": "Its own record lists a doubt.", "r²SCAN+rVV10": -0.48, "HSE06-D3(BJ)": -0.25, "rev-vdW-DF2": -0.54, "RPBE": 0.2}, {"member": "bare amorphous HfO₂", "note": "A path with no barrier was found."}, {"member": "bare anatase TiO₂(001)", "note": "A path with no barrier was found."}, {"member": "bare monoclinic HfO₂(-111)", "note": "A path with no barrier was found."}, {"member": "bare monoclinic HfO₂(001)", "note": "A path with no barrier was found."}, {"member": "bare monoclinic WO₃(001)", "note": "Its own record lists a doubt.", "r²SCAN+rVV10": 0.29, "HSE06-D3(BJ)": 0.93, "rev-vdW-DF2": 0.44, "RPBE": 1.52, "ωB97M-V": 0.62}, {"member": "bare monoclinic ZrO₂(001)", "note": "A path with no barrier was found."}, {"member": "bare rutile TiO₂(110)", "note": "A path with no barrier was found."}, {"member": "bare tetragonal SrTiO₃(001), SrO-ended", "note": "Its own record lists a doubt. Its path starts from an adduct with the surface, whose forming wasn't followed.", "r²SCAN+rVV10": -2.88, "HSE06-D3(BJ)": -2.66, "rev-vdW-DF2": -2.71, "RPBE": -2.05, "ωB97M-V": -2.63}, {"member": "bare tetragonal SrTiO₃(001), TiO₂-ended", "note": "A path with no barrier was found."}, {"member": "bare zinc-blende ZnS(110)", "r²SCAN+rVV10": 0.53, "HSE06-D3(BJ)": 0.87, "rev-vdW-DF2": 0.59, "RPBE": 1.37, "ωB97M-V": 0.98}], "agreement": {"margin": 0.03, "all methods but RPBE": {"on_each_member's_sign": {"agree": 7, "disagree": 0}, "on_each_pair's_order": {"agree": 18, "disagree": 2, "too_close_to_tell": 1}}, "all methods": {"on_each_member's_sign": {"agree": 3, "disagree": 4}, "on_each_pair's_order": {"agree": 17, "disagree": 3, "too_close_to_tell": 1}}, "HSE06-D3(BJ) against r²SCAN+rVV10": {"on_each_member's_sign": {"agree": 7, "disagree": 0}, "on_each_pair's_order": {"agree": 19, "disagree": 2}, "mean_difference": 0.339, "mean_absolute_difference_as_percent_of_the_mean_size": 37.9, "mean_absolute_difference_in_changes_between_members_as_percent_of_their_mean_size": 13.5}, "rev-vdW-DF2 against r²SCAN+rVV10": {"on_each_member's_sign": {"agree": 7, "disagree": 0}, "on_each_pair's_order": {"agree": 20, "disagree": 1}, "mean_difference": 0.0986, "mean_absolute_difference_as_percent_of_the_mean_size": 12.9, "mean_absolute_difference_in_changes_between_members_as_percent_of_their_mean_size": 7.6}, "ωB97M-V against r²SCAN+rVV10": {"on_each_member's_sign": {"agree": 6, "disagree": 0}, "on_each_pair's_order": {"agree": 14, "disagree": 0, "too_close_to_tell": 1}, "mean_difference": 0.363, "mean_absolute_difference_as_percent_of_the_mean_size": 37.7, "mean_absolute_difference_in_changes_between_members_as_percent_of_their_mean_size": 6.1}, "RPBE against r²SCAN+rVV10": {"on_each_member's_sign": {"agree": 3, "disagree": 4}, "on_each_pair's_order": {"agree": 18, "disagree": 3}, "mean_difference": 0.947, "mean_absolute_difference_as_percent_of_the_mean_size": 105.9, "mean_absolute_difference_in_changes_between_members_as_percent_of_their_mean_size": 19.6}}}, {"quantity": "the reaction energy, in eV"}, {"quantity": "the adsorption energy, in eV", "methods_and_checks": ["Plane-wave PAW DFT on slabs in the DFT code, with no zero-point terms. A learned potential proposed the structures, r²SCAN+rVV10 converged them, and any other method is a single point on those. This sort of step hasn't been checked against measurements. Where 17 saddles from the same search were set against experiments, mostly for small molecules on silicon and metals, r²SCAN+rVV10's energy from the gas was off by 0.38 eV on average (70% of their mean size), and too low in 16. RPBE has no dispersion term, so can put a state that dispersion binds, as it does a large adsorbed molecule, far too high. The methods' agreement is therefore also counted without it."], "members": [{"member": "bare NiO(100)", "note": "Its lowest adsorbed state is an adduct, at -1.17 eV in r²SCAN+rVV10. Its path starts from an adduct with the surface, whose forming wasn't followed."}, {"member": "bare Si(111), with adatoms and rest atoms (2×2)", "note": "Its own record lists a doubt. The gas is whole there, but already has a chemical bond to the surface.", "r²SCAN+rVV10": -0.65, "HSE06-D3(BJ)": -0.46, "rev-vdW-DF2": -0.64, "RPBE": -0.04}, {"member": "bare monoclinic WO₃(001)", "note": "Its own record lists a doubt.", "r²SCAN+rVV10": -1.02, "HSE06-D3(BJ)": -0.68, "rev-vdW-DF2": -0.76, "RPBE": 0.16, "ωB97M-V": -0.94}, {"member": "bare rutile TiO₂(110)", "note": "Its own record lists a doubt.", "r²SCAN+rVV10": -0.9, "HSE06-D3(BJ)": -0.78, "rev-vdW-DF2": -0.7, "RPBE": 0.18, "ωB97M-V": -0.89}, {"member": "bare zinc-blende ZnS(110)", "r²SCAN+rVV10": -0.7, "HSE06-D3(BJ)": -0.6, "rev-vdW-DF2": -0.56, "RPBE": 0.06, "ωB97M-V": -0.6}], "agreement": {"margin": 0.03, "all methods but RPBE": {"on_each_member's_sign": {"agree": 4, "disagree": 0}, "on_each_pair's_order": {"agree": 4, "disagree": 2}}, "all methods": {"on_each_member's_sign": {"agree": 1, "disagree": 3}, "on_each_pair's_order": {"agree": 0, "disagree": 6}}, "HSE06-D3(BJ) against r²SCAN+rVV10": {"on_each_member's_sign": {"agree": 4, "disagree": 0}, "on_each_pair's_order": {"agree": 5, "disagree": 1}, "mean_difference": 0.188, "mean_absolute_difference_as_percent_of_the_mean_size": 22.9, "mean_absolute_difference_in_changes_between_members_as_percent_of_their_mean_size": 60.3}, "rev-vdW-DF2 against r²SCAN+rVV10": {"on_each_member's_sign": {"agree": 4, "disagree": 0}, "on_each_pair's_order": {"agree": 5, "disagree": 1}, "mean_difference": 0.152, "mean_absolute_difference_as_percent_of_the_mean_size": 18.7, "mean_absolute_difference_in_changes_between_members_as_percent_of_their_mean_size": 61.8}, "ωB97M-V against r²SCAN+rVV10": {"on_each_member's_sign": {"agree": 3, "disagree": 0}, "on_each_pair's_order": {"agree": 3, "disagree": 0}, "mean_difference": 0.0633, "mean_absolute_difference_as_percent_of_the_mean_size": 7.3, "mean_absolute_difference_in_changes_between_members_as_percent_of_their_mean_size": 28.1}, "RPBE against r²SCAN+rVV10": {"on_each_member's_sign": {"agree": 1, "disagree": 3}, "on_each_pair's_order": {"agree": 0, "disagree": 5, "too_close_to_tell": 1}, "mean_difference": 0.907, "mean_absolute_difference_as_percent_of_the_mean_size": 111.0, "mean_absolute_difference_in_changes_between_members_as_percent_of_their_mean_size": 155.0}}}]}